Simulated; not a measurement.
{"formula": "Ba2RhN2", "space_group": "I4/mmm", "property": "magnetic moments under pressure", "method": {"name": "r²SCAN, from cells of slightly less and more volume with the shape and atoms relaxed, at 0 K", "program": "dft", "known_error": "In our tests of r²SCAN on three strongly magnetic metals, the net moment's fall with pressure was within 12% of the measured one in two of them, but three times too small in YFe₂, and in 29 crystals whose d ln m/d ln V was 1 or more, another meta-GGA found no magnetic order in half, and typically differed by a factor of two in the rest."}, "notes": ["The remaining notes are on the crystal's structure and ground state.", "r²SCAN can give a metal moments that are too large, or that the real one lacks, and can choose the wrong order."], "caution": "The crystal's structure or ground state is in some doubt; see the notes after the results.", "values": {"log_moment_slope_with_log_volume": null, "hydrostatic_bulk_modulus_GPa": null}, "structure": {"cell": {"a": 4.138, "c": 13.09}, "sites": [["Ba", "4e", 0, 0, 0.3574], ["Rh", "2a", 0, 0, 0], ["N", "4e", 0, 0, 0.1409]], "relaxed_in": "r²SCAN", "starting_structure": "a guess, made by putting other elements into a structure that a learned potential had relaxed, and scaling its cell"}, "ground_state": {"method": "r²SCAN", "program": "dft", "energy_above_hull_meV_per_atom": 101, "magnetic_order": "ferromagnetic"}, "notes_on_the_results": {"notes": ["Under pressure the cell's shape doesn't follow smoothly, so the numbers that follow may be far off, and don't count as results. With 2% less and more volume (steps of 0.02 in ln V), and the shape and atoms relaxed, in the same magnetic order, the pressure changes by +1.32 and −1.21 GPa, which is a bulk modulus of 63.3 GPa. Each 1% of volume changes a by 0.37% and c by 0.27%. The integral of the spin density's size, which is 0.22 μB per atom, changes by −0.23% when squeezed and by +0.22% when stretched, so d ln m/d ln V is 0.11. The net moment doesn't change.", "The remaining notes are on the crystal's structure and ground state.", "A distortion to a lower symmetry strains the crystal by up to 0.4%, which is averaged out in the structure that is given.", "The ground state leaves out spin–orbit coupling, which is strong on Rh, and can change or remove the moments, and with them the order and any gap."]}, "run_times": {"this_property": ["r²SCAN relaxation in a fixed cell, 8 runs (5 atoms, 768 k-points, spin-polarised): from 10 s to 50 s (both of those: 2 steps) on 16 vCPUs (AMD EPYC), summing to 3.1 min."]}}